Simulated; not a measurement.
{"property": "how strain changes a hop's barrier", "host": "zinc-blende ZnSe", "formula": "ZnSe", "defect": "an interstitial Hf", "symbol": "Hf_i", "method": "Plane-wave PAW DFT, in a supercell of 256 sites with one k-point away from Γ, Gaussian smearing of 0.01 eV and no symmetry, at 0 K and without vibrations, dispersion or spin–orbit coupling. The starts are the lowest form and the highest saddle of the lowest path for long-range travel that a search with elastic bands had found in r²SCAN, without strain and with an older build. r²SCAN relaxed the atoms to 0.005 eV/Å without strain, and to 0.01 at each strain of the series. The saddle, to twice those forces, came from a minimum-mode search that tested its curvature and order once but not its ends, and was mostly followed by relaxations across that mode and our own Newton steps along it. HSE06 and PBEsol each moved the atoms again, without strain. Each method has its own lattice and elastic constants, and its cutoff's middle is 450 eV in r²SCAN, 390 eV in HSE06 and 390 eV in PBEsol. Each relaxed cell was searched for lower electronic states. A strained one starts from the unstrained structure and magnetic order, so another form may come lower under strain. Dipoles come from the stress less the perfect supercell's, averaged over the defect's own symmetry. Charged formation energies have Kumagai and Oba's correction, with r²SCAN's static permittivity and its slope in the strain. Their dipoles take the band edge's own slope, in place of the program's estimated offset. A barrier is a plain difference of energies.", "known_error": "This kind missed its check against measurements. The main methods missed five measured migration volumes, all small, by 93% of their mean size on average. Only one was in a host with a gap, germanium, where r²SCAN has the right sign but over twice the size. No saddle's anisotropy was checked. A migration volume can depend on the supercell's size, mostly in oxides and Ge. In r²SCAN a larger supercell changed 13 of 77 migration volumes by over 10% and 0.5 Å³, with a median of 19% among those. Ten of them were among the 32 in oxides, and two among the five in Ge.", "definitions": "Strain and stress are positive in tension. The conventional cell's a lies along x and its b in the plane of x and y, and tensors are listed as xx, yy, zz, yz, xz and xy. The elastic dipole is minus the formation energy's slope in the strain, with the atoms' chemical potentials fixed. The relaxation volume is that energy's slope in the pressure, where 1 Å³ is 6.24 meV/GPa. It's the crystal's change of volume at a fixed number of sites. An atom's listed neighbours are only its nearest, and may leave out bonds that are over about a tenth longer. A charged defect's values depend on where its electrons go, and have the Fermi level tied to the valence band's top unless they name the conduction band. Where a strain splits either edge, dipoles and slopes take its mean. The barrier is the saddle's energy over the lowest form's, which needn't lie beside it, and leaves out the defect's formation. The migration dipole is the saddle's less the mean over the lowest form's orientations, and a positive migration volume means that pressure raises the barrier. Under biaxial strain the crystal is a film on the named plane with a free face, and under uniaxial stress a bar along the named direction with free sides, both by linear elasticity. Slopes are for the printed orientation under each equivalent plane or direction. The series takes at each sign the one that lowers the energy most, as if the defect could turn, and does so for the form and the saddle separately, so it gives the easiest copy of this hop, which needn't be enough for long-range travel. The barrier's slopes hold only while a strain splits the lowest form's orientations by less than kT.", "notes": ["In its lowest form the added Hf has taken a site of Zn, and the atom between the sites is the Zn that it ousted.", "Another saddle on the path lay within 0.15 eV of this one, and could become the highest under strain.", "This charge needn't be the stable one at a given Fermi level."], "host_crystal": {"space_group": "F-43m", "a_b_c_Å": {"r²SCAN": [5.667, 5.667, 5.667], "HSE06": [5.701, 5.701, 5.701], "PBEsol": [5.634, 5.634, 5.634]}, "volume_per_atom_Å3": {"r²SCAN": 22.74, "HSE06": 23.16, "PBEsol": 22.35}, "bulk_modulus_GPa": {"r²SCAN": 65, "HSE06": 62, "PBEsol": 65}, "elastic_constants_in_r²SCAN_GPa": {"C11": 90, "C12": 53, "C44": 41}, "band_gap_eV": {"r²SCAN": 1.88, "HSE06": 2.34, "PBEsol": 1.24}, "gap_under_pressure_meV_per_GPa": {"r²SCAN": 65.6, "HSE06": 72.1, "PBEsol": 60.9}}, "lowest_form": {"charge": 2, "net_spin_μB": 0, "structure_in_r²SCAN": {"point_group_within_0.04_Å": "3m", "in_words": "One Hf has 4 Se at 2.58 to 2.67 Å and 1 Zn at 2.64 Å, and lies 0.25 Å from a site of Zn, which in the perfect crystal has 4 neighbours at a mean 2.45 Å. One Zn lies between the sites, with 3 Zn at 2.56 Å, 1 Hf at 2.64 Å and 3 Se at 2.65 Å.", "nearest_atoms_Å": ["Hf 0.76 0.76 0.76", "Zn -0.76 -0.76 -0.76", "Zn 1.05 -2.04 -2.04", "Zn -2.04 1.05 -2.04", "Zn -2.04 -2.04 1.05", "Se -0.58 -0.58 2.51", "Se 2.51 -0.58 -0.58", "Se -0.58 2.51 -0.58", "Se -0.52 -0.52 -3.40", "Se -0.52 -3.40 -0.52", "Se -3.40 -0.52 -0.52", "Se 2.31 2.31 2.31"]}, "Bader_charges_and_volumes_in_r²SCAN": "Hf +1.95 e and 15.8 Å³; Zn +0.08 e and 15.8 Å³; the perfect host's Se -0.84 e and 30.9 Å³; the perfect host's Zn +0.84 e and 14.6 Å³", "elastic_dipole_eV": {"r²SCAN": [14.6, 14.6, 14.6, -0.2, -0.2, -0.2], "HSE06": [13.9, 13.9, 13.9, -0.2, -0.2, -0.2], "PBEsol": [14.2, 14.2, 14.2, 0.0, 0.0, 0.0]}, "relaxation_volume_Å3": {"r²SCAN": 35.9, "HSE06": 35.8, "PBEsol": 34.8}, "relaxation_volume_with_the_Fermi_level_at_the_conduction_band_Å3": {"r²SCAN": 56.9, "HSE06": 58.9, "PBEsol": 54.3}}, "saddle": {"charge": 2, "net_spin_μB": 0, "structure_in_r²SCAN": {"point_group_within_0.04_Å": "m", "in_words": "One Hf lies between the sites, with 3 Se at 2.55 to 2.64 Å and 1 Zn at 2.62 Å. One Zn lies between the sites, with 1 Zn at 2.55 Å, 3 Se at 2.61 to 2.75 Å, 1 Hf at 2.62 Å and 2 Zn at 2.80 Å. A site of Zn, which in the perfect crystal has 4 neighbours at a mean 2.45 Å, is empty, with 1 Se at 2.30 Å, 1 Se at 2.46 Å and 2 Se at 2.90 Å from its middle. The host's other largest moves are Se by 0.45 Å, Se by 0.45 Å and Zn by 0.36 Å.", "nearest_atoms_Å": ["Hf -0.28 0.75 0.75", "Zn -0.42 -1.11 -1.11", "Se 1.99 1.70 1.70", "Se 2.18 -1.03 -1.03", "Se -0.91 -1.33 2.08", "Zn 1.02 -2.59 -2.59", "Se -0.91 2.08 -1.33", "Se -0.67 -1.08 -3.84", "Se -0.67 -3.84 -1.08", "Zn -2.29 0.37 -2.58", "Zn -2.29 -2.58 0.37"]}, "Bader_charges_and_volumes_in_r²SCAN": "Hf +1.83 e and 16.7 Å³; Zn +0.26 e and 15.6 Å³", "elastic_dipole_eV": {"r²SCAN": [10.5, 12.7, 12.7, -2.5, -0.7, -0.7], "HSE06": [10.1, 12.1, 12.1, -2.3, -0.9, -0.9], "PBEsol": [9.0, 11.4, 11.4, -2.9, 0.3, 0.3]}, "relaxation_volume_Å3": {"r²SCAN": 29.3, "HSE06": 29.5, "PBEsol": 26.0}, "relaxation_volume_with_the_Fermi_level_at_the_conduction_band_Å3": {"r²SCAN": 50.4, "HSE06": 52.6, "PBEsol": 45.6}}, "hop": {"largest_moves_between_its_ends": "Zn by (2.1, 1.2, 1.3) Å and Hf by (-0.8, 1.2, 1.1) Å", "barrier_eV": {"r²SCAN": 0.74, "HSE06": 0.74, "PBEsol": 0.58}, "migration_dipole_eV": {"r²SCAN": [-4.2, -1.9, -1.9, -2.5, -0.7, -0.7], "HSE06": [-3.8, -1.8, -1.8, -2.3, -0.9, -0.9], "PBEsol": [-5.1, -2.8, -2.8, -2.9, 0.3, 0.3]}, "migration_volume_Å3": {"r²SCAN": -6.5, "HSE06": -6.2, "PBEsol": -8.8}, "slopes_of_the_barrier": {"meV_per_%_of_biaxial_strain": {"(0 0 1), (0 1 0)": {"r²SCAN": 38, "HSE06": 35, "PBEsol": 46}, "(1 0 0)": {"r²SCAN": -10, "HSE06": -8, "PBEsol": -6}}, "meV_per_%_of_strain_under_uniaxial_stress": {"[1 1 0], [1 0 1]": {"r²SCAN": 26, "HSE06": 27, "PBEsol": 21}, "[1 -1 0], [1 0 -1]": {"r²SCAN": 13, "HSE06": 8, "PBEsol": 26}, "[0 1 1]": {"r²SCAN": 19, "HSE06": 19, "PBEsol": 26}, "[0 1 -1]": {"r²SCAN": -30, "HSE06": -27, "PBEsol": -32}}}, "classical_rates_with_an_assumed_prefactor_of_1e13_per_s": {"at_400_°C": {"log10_of_hops_per_s": {"r²SCAN": 7.5, "HSE06": 7.5, "PBEsol": 8.7}, "factor_at_1_GPa_of_pressure": {"r²SCAN": 2.0, "HSE06": 2.0, "PBEsol": 2.6}, "range_of_the_methods_in_decades": 1.2}}}, "agreement_of_the_methods": "Each of the defect's volumes and slopes has 3 methods. Of the 11 that aren't close to zero, they agree on every sign, and their range is a median 23% of the largest size.", "series_in_r²SCAN": {"hydrostatic_pressure": {"volume_change_%": [-1.5, 0.0, 1.5], "pressure_GPa": [1.01, 0.0, -0.94], "lowest_form": {"mean_distance_from_Hf_to_its_4_nearest_Se_Å": [2.598, 2.606, 2.614]}, "saddle": {"mean_distance_from_Hf_to_its_3_nearest_Se_Å": [2.574, 2.576, 2.578]}, "barrier_eV": [0.697, 0.741, 0.777]}, "biaxial_strain_on_(0 0 1)_unless_another_is_named": {"strain_%": [-2.0, -1.0, 0.0, 1.0, 2.0], "stress_GPa": [-1.73, -0.84, 0.0, 0.78, 1.52], "volume_change_per_unit_strain": 0.83, "lowest_form": {"mean_distance_from_Hf_to_its_4_nearest_Se_Å": [2.598, 2.602, 2.606, 2.61, 2.614]}, "saddle": {"plane": ["(0 0 1)", "(0 0 1)", null, "(1 0 0)", "(1 0 0)"], "mean_distance_from_Hf_to_its_3_nearest_Se_Å": [2.576, 2.577, 2.576, 2.582, 2.588]}, "barrier_eV": [0.648, 0.698, 0.741, 0.728, 0.711]}, "uniaxial_stress_along_[1 1 0]_unless_another_is_named": {"strain_%": [-1.0, 0.0, 1.0], "stress_GPa": [-0.83, 0.0, 0.8], "volume_change_per_unit_strain": 0.42, "lowest_form": {"direction": ["[1 1 0]", null, "[1 -1 0]"], "mean_distance_from_Hf_to_its_4_nearest_Se_Å": [2.604, 2.606, 2.608]}, "saddle": {"direction": ["[1 1 0]", null, "[0 1 -1]"], "mean_distance_from_Hf_to_its_3_nearest_Se_Å": [2.573, 2.576, 2.583]}, "barrier_eV": [0.718, 0.741, 0.715]}}, "run_times": ["r²SCAN relaxation and search for lower states of the perfect supercell, in the DFT code (256 atoms): 343 s on 32 vCPUs (Intel Xeon).", "r²SCAN relaxation and search for lower states, in the DFT code (257 atoms): 1,475 s on 32 vCPUs (AMD EPYC 9755).", "r²SCAN relaxations and searches for lower states under strain of the perfect supercell, in the DFT code, 6 runs (256 atoms): 743 to 1,732 s each on 32 vCPUs (AMD EPYC 9755, Intel Xeon 6975P-C).", "r²SCAN relaxations and searches for lower states under strain, in the DFT code (257 atoms): 8,023 s on 32 vCPUs (Intel Xeon 6975P-C).", "r²SCAN saddle search and search for lower states, in the DFT code (257 atoms): 3,201 s on 32 vCPUs (AMD EPYC 9755).", "r²SCAN saddle searches and searches for lower states under strain, in the DFT code (257 atoms): 8,894 s on 32 vCPUs (Intel Xeon 6975P-C).", "HSE06 relaxation and search for lower states of the perfect supercell, in the DFT code (256 atoms): 89 s on one H100.", "HSE06 relaxation and search for lower states, in the DFT code (257 atoms): 103 s on one H100.", "HSE06 saddle search and search for lower states, in the DFT code (257 atoms): 127 s on one H100.", "PBEsol relaxation and search for lower states of the perfect supercell, in the DFT code (256 atoms): 365 s on 32 vCPUs (AMD EPYC 9755).", "PBEsol relaxation and search for lower states, in the DFT code (257 atoms): 343 s on 32 vCPUs (Intel Xeon 6975P-C).", "PBEsol saddle search and search for lower states, in the DFT code (257 atoms): 458 s on 32 vCPUs (AMD EPYC 9755)."]}